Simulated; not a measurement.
{"formula": "BaCa5Zn4", "space_group": "P4/mmm", "property": "plasma frequency and Fermi velocity", "method": {"name": "r²SCAN", "program": "The DFT code and BoltzTraP2 26.3.1", "known_error": "In our tests on 28 metals, its plasma frequencies missed the measured ones by 13% in the median and were mostly too high, most of all in the magnets Fe and FeSn, at 1.7 and 2.6 times the measured."}, "notes": ["BoltzTraP2 interpolated the bands from 497 irreducible k-points. The sums over the Fermi surface are at 300 K, without spin–orbit coupling. The plasma frequency is Drude's, unscreened. All electrons are taken to have one mean free path λ, which isn't calculated. Correlations that make electrons heavier are left out."], "structure": {"cell": {"a": 3.715, "c": 21.235}, "sites": [["Ba", "1a", 0, 0, 0], ["Ca", "1d", 0.5, 0.5, 0.5], ["Ca", "2h", 0.5, 0.5, 0.162], ["Ca", "2h", 0.5, 0.5, 0.3306], ["Zn", "2g", 0, 0, 0.2448], ["Zn", "2g", 0, 0, 0.416]], "relaxed_in": "r²SCAN", "starting_structure": "a calculated one from the Alexandria database"}, "values": {"plasma_frequency_eV": 4.27, "rms_fermi_velocity_1e5_m_per_s": 5.46, "resistivity_times_mean_free_path_1e-16_ohm_m2": 16.1, "lowest_plasma_frequency_eV": 3.16, "highest_plasma_frequency_eV": 4.73, "resistivity_times_mean_free_path_along_best_axis_1e-16_ohm_m2": 13.5, "resistivity_times_mean_free_path_along_worst_axis_1e-16_ohm_m2": 25.8}, "ground_state": {"method": "r²SCAN", "program": "dft", "energy_above_hull_meV_per_atom": 32, "magnetic_order": "none"}, "notes_on_the_results": {"notes": ["The plasma frequency is 4.73 eV in the ab plane and 3.16 along c, with a root mean square of 4.27. On their own k-mesh, these sums have 0.69 states per eV and atom at the Fermi level.", "The resistivity times λ is 13.5 × 10⁻¹⁶ Ω m² in the ab plane and 25.8 along c, with a harmonic mean of 16.1."]}, "run_times": {"this_property": ["r²SCAN single point with band energies (10 atoms, 144 k-points, bands at 45 k-points): 25 s on 4 vCPUs (AMD EPYC).", "r²SCAN single point with band energies, 6 runs (10 atoms, 144 k-points): from 9 s (bands at 84 k-points) to 21 s (bands at 320 k-points) on 16 vCPUs (AMD EPYC), summing to 98 s.", "BoltzTraP2, band interpolation and Boltzmann transport, 4 runs (10 atoms, 9 bands): from 5 s (45 irreducible k-points) to 8 s (200 irreducible k-points) on 4 vCPUs (AMD EPYC), summing to 26 s.", "Together these used 30 vCPU-minutes."]}}